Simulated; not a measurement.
{"formula": "Sc2Nb", "space_group": "C2/m", "property": "surface energy and work function", "of": {"face": "(0 0 1)", "termination": "Sc, with ScNb at 2.31 Å beneath it as cut"}, "method": {"name": "r²SCAN on a slab", "program": "dft", "known_error": "In our r²SCAN tests, work functions were 0.2 eV too low on average and up to 0.7 (37 faces of 16 crystals), and five elements' mean surface energies within 21% of measurement; compounds' are untested."}, "notes": ["The surface stress is rough: in our test on one face of a metal, it went from 0.8 to 1.9 N/m with the mesh and the thickness.", "The cut breaks 38.9 Sc–Sc (3.11 to 3.36 Å) and 11.1 Sc–Nb (2.97 Å) bonds per nm², for the two new faces together.", "The slab is bare and stoichiometric. A learned potential (PET-OMat) chose its cut and starting positions, from which r²SCAN relaxed it. A reconstruction may have been missed, and no other thickness was tried."], "caution": "Some of these results are doubtful; see the notes after them.", "values": {"surface_energy_J_per_m2": 1.69, "work_function_eV": 2.94, "tensile_surface_stress_averaged_over_directions_N_per_m": 1.9, "outer_atoms_move_out_from_slab_middle_A": {"Sc": -0.16}}, "structure": {"cell": {"a": 11.665, "b": 3.088, "c": 8.626, "beta": 122.25}, "sites": [["Sc", "4i", 0.1153, 0, 0.3412], ["Sc", "4i", 0.3555, 0, 0.9766], ["Nb", "4i", 0.3832, 0, 0.3397]], "relaxed_in": "r²SCAN", "starting_structure": "a calculated one from the Open Quantum Materials Database", "slab": {"atoms": 12, "thickness_A": 14.6, "surface_cell": {"a": 3.09, "b": 6.03, "gamma": 104.8}}}, "ground_state": {"method": "r²SCAN", "program": "dft", "energy_above_hull_meV_per_atom": 80, "magnetic_order": "none"}, "notes_on_the_results": {"notes": ["Relaxing moves Sc atoms by up to 1.0 Å, so the values are of a face that has rearranged, and may no longer end as it was cut.", "Another cut of this face gives 1.62 J/m², as the mean of its two sides."]}, "run_times": {"this_property": ["The learned potential PET-OMat, first guess at the structure, which DFT may not use (6 atoms): 12 s on 4 vCPUs (AMD EPYC).", "The learned potential PET-OMat, screening and relaxations of candidate slabs, 3 runs (at most 112 atoms): from 63 s (1 face) to 4.3 min (14 faces) on 16 vCPUs (AMD EPYC), summing to 6.4 min.", "r²SCAN relaxation in a fixed cell, 2 runs (cell with vacuum): 90 s (12 atoms, 72 k-points, 4 steps) and 11 min (18 atoms, 60 k-points, 6 steps) on 4 vCPUs.", "r²SCAN relaxation in a fixed cell, 3 runs (cell with vacuum): from 21 s (12 atoms, 72 k-points, 6 steps) to 70 s (18 atoms, 60 k-points, 7 steps) on 16 vCPUs (AMD EPYC), summing to 1.9 min.", "r²SCAN single point, 4 runs: from 44 s (6 atoms, 1,458 k-points) to 4.2 min (12 atoms, 162 k-points, cell with vacuum) on 4 vCPUs, summing to 10 min.", "r²SCAN single point, 4 runs: from 22 s (6 atoms, 1,764 k-points) to 47 s (18 atoms, 126 k-points, cell with vacuum) on 16 vCPUs (AMD EPYC), summing to 2.2 min.", "Together these used 4.4 vCPU-hours.", "These runs were for 5 cuts of its faces together."]}}